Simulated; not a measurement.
{"series": "Permittivity and gap: anatase TiO₂ with 2 Al for Ti and 1 O vacancy in 8 formula units, in the lowest arrangement found, as a (001) film under biaxial strain", "what_changes": "the strain", "about": "These values are gathered from the members' own records, and the series may have further members that aren't given here. A pair of members is compared in the methods that have both. The methods disagree on it if two put it in opposite orders, each by more than any stated margin, and it's otherwise too close to tell if one is within that margin. Signs are counted likewise. A percentage is null where the mean size is within the margin. Agreement between methods doesn't show that they're right.", "quantities": [{"quantity": "1000 over the static permittivity normal to the film", "methods_and_checks": ["DFT in VASP at 0 K, in small ordered cells, from structures that the learned potential PET-MAD proposed. Each functional has its own relaxations. A ferroelectric cell's permittivity is that of one frozen domain. So a dopant or strain that makes it more polar can lower it here, and yet raise it at room temperature, by bringing the Curie point nearer. No such permittivity has a check against measurements. Of the checks against measurements that bear on such cells, r²SCAN+rVV10 passed 1 and missed 4, as the members' records say. It missed the check of changes with doping and alloying. A doped cell is one arrangement in one shape of cell, either of which can decide the sign of a change."]}, {"quantity": "1000 over the mean static permittivity", "methods_and_checks": ["DFT in VASP at 0 K, in small ordered cells, from structures that the learned potential PET-MAD proposed. Each functional has its own relaxations. A ferroelectric cell's permittivity is that of one frozen domain. So a dopant or strain that makes it more polar can lower it here, and yet raise it at room temperature, by bringing the Curie point nearer. No such permittivity has a check against measurements. Of the checks against measurements that bear on such cells, r²SCAN+rVV10 passed 1 and missed 4, as the members' records say. It missed the check of changes with doping and alloying. A doped cell is one arrangement in one shape of cell, either of which can decide the sign of a change."]}, {"quantity": "the permittivity between fields of ±1 MV/cm normal to the film", "methods_and_checks": ["DFT in VASP at 0 K, in small ordered cells, from structures that the learned potential PET-MAD proposed. Each functional has its own relaxations. Of the checks against measurements that bear on such cells, r²SCAN+rVV10 passed none and missed 1, as the members' records say. A doped cell is one arrangement in one shape of cell, either of which can decide the sign of a change."]}, {"quantity": "the gap, in eV", "methods_and_checks": ["DFT in VASP at 0 K, in small ordered cells, from structures that the learned potential PET-MAD proposed. Each functional has its own relaxations, but for the hybrids and any G₀W₀, which are on the r²SCAN+rVV10 structures. Of the checks against measurements that bear on such cells, HSE06 passed 1 and missed none, as the members' records say. A doped cell is one arrangement in one shape of cell, either of which can decide the sign of a change."], "agreement": {"margin": 0.02, "all methods": {"on_each_pair's_order": {"agree": 1, "disagree": 0, "too_close_to_tell": 2}}, "LDA against r²SCAN+rVV10": {"on_each_pair's_order": {"agree": 2, "disagree": 0, "too_close_to_tell": 1}, "mean_difference": -0.407, "mean_absolute_difference_as_percent_of_the_mean_size": 13.0}, "HSE06 against r²SCAN+rVV10": {"on_each_pair's_order": {"agree": 2, "disagree": 0, "too_close_to_tell": 1}, "mean_difference": 1.25, "mean_absolute_difference_as_percent_of_the_mean_size": 39.8}, "dielectric-dependent hybrid against r²SCAN+rVV10": {"on_each_pair's_order": {"agree": 2, "disagree": 0, "too_close_to_tell": 1}, "mean_difference": 1.29, "mean_absolute_difference_as_percent_of_the_mean_size": 41.1}}}]}